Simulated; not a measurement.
{"film": "amorphous TiSi₂O₆", "gas": "N₂", "method": "Plane-wave PAW DFT in VASP 6.6.1, at Γ, in fixed periodic cells with one neutral molecule or atom of the gas. The learned potential PET-MAD-S 1.6, with D3, proposed the sites and paths, and chose the optimiser's steps. Any structure here was then relaxed on r²SCAN+rVV10's own forces, with a cutoff of 400 eV and VASP's standard PAW datasets for most non-metals. Those settings also gave the vibrations, and leave multiple bonds such as N₂'s about 1% too long. Energies are single points at those structures, with more accurate datasets and a cutoff of 600 eV, in r²SCAN+rVV10, rev-vdW-DF2, PBE0-D3(BJ) and r²SCAN. The last lacks long-range dispersion, and any of them may prefer another site or path than the first's. Spin is assumed to be absent. Energies have no zero-point or thermal term, unless they say so.", "cells": "The film is modelled by 5 periodic cells, with no surface, which were chosen from 8 for a low energy and a wide gap. They were quenched from the melt, with springs to keep hot anions from pairing: 3 by the learned potential NEP89, under 1 GPa, at a median of about 10 K/ps and 2 by the learned potential PET-MAD-S 1.6 at a median of about 300 K/ps. The learned potential PET-MAD-S 1.6 then annealed each briefly and kept whichever of 210 or more local disturbances lowered it, and r²SCAN+rVV10 relaxed it to zero stress. This case tried 5 of them, with their atoms relaxed again in VASP.", "check_against_measurements": "This case has no verdict of its own. r²SCAN+rVV10's medians, with zero-point energy, were compared with measurements by marks that were set beforehand. For He, Ne, H₂, O₂, Ar and N₂ in plain, melt-quenched amorphous SiO₂ they're 0.07 eV from silica glass's heats of solution on average, and five bind too strongly. That passes the mark of 0.1 eV, but is 64% of their mean size, so it shows little more than that they're small. SiO₂ of ordinary density that was built by bond switching does the same.", "known_errors": "These are in r²SCAN+rVV10, with percentages of the values' mean size. A case's cells scatter by 0.12 eV (33%) on average, as a standard deviation, so a median of five is itself rough. In cells of 22 films, nearly all of light elements, eight k-points, relaxing at the final settings, or single points in a second code (our DFT code) each moved the value by at most 0.006 eV (under 2%) on average, as did eight copies of the cell with one molecule, in the learned potential. A harder search from another seed found a site more than 0.05 eV lower in 1 of 30 cells, by 0.38 eV (57% of that one).", "film_alone": {"atoms_in_a_cell": {"O": 72, "Si": 24, "Ti": 12}, "density_g_per_cm3": 2.49, "median_gap_at_Γ_eV": {"r²SCAN+rVV10": 3.71, "rev-vdW-DF2": 3.31, "PBE0-D3(BJ)": 5.78, "r²SCAN": 3.71}}, "definitions": "A cell's energy of solution is that of moving one molecule or atom from the vacuum to the lowest site found in that cell, and is negative where it binds. The gas has to stay whole, with no new covalent bond, though it may bind to a metal's ion, and H₂O, NH₃, HF and H₂ to any cation. The potential relaxed it from dozens of starts in each cell, and r²SCAN+rVV10 from the lowest few of those. A real film also has rare sites that cells so small lack, which could hold the first of a gas more tightly. The gas's vibrations are harmonic, with the film held. One whose force constant is negative or under 0.05 eV/Å² is listed as soft, and is raised to that wherever it's used. The film's strain energy is that of its atoms as they stand, with the gas taken away, minus the relaxed film's. Two of the film's atoms count as bonded up to 0.33 Å beyond their covalent radii's sum, but not a metal to a metal, Si or Ge, nor two cations that only share an edge. A bond is listed as broken or made only if their distance also changes by more than 0.5 Å.", "cells_with_a_value": 5, "free_gas_in_r²SCAN+rVV10": {"bonds_Å": [1.111], "wavenumbers_per_cm": [2500]}, "median_energy_of_solution_eV": {"r²SCAN+rVV10": -0.3, "rev-vdW-DF2": -0.25, "PBE0-D3(BJ)": -0.28, "r²SCAN": -0.07}, "methods_with_dispersion_agree": {"on_the_sign": true, "spread_eV": 0.05, "as_a_percent_of_r²SCAN+rVV10's": 17}, "r²SCAN+rVV10's_median_with_the_gas's_zero-point_energy_eV": -0.28, "by_cell": {"cell 1": {"energy_above_the_free_gas_eV": {"r²SCAN+rVV10": -0.28, "rev-vdW-DF2": -0.23, "PBE0-D3(BJ)": -0.28, "r²SCAN": -0.04}, "r²SCAN+rVV10": {"zero-point_energy_above_the_free_gas's_eV": 0.03, "gas's_wavenumbers_per_cm": [40, 70, 100, 110, 130, 2490], "gas's_bonds_Å": [1.113], "nearest_contacts_Å": "N···O 2.95, N···O 2.98, N···O 3.21, N···O 3.23, N···O 3.25, N···O 3.27", "gas's_Bader_charge": -0.01, "from_its_centre_to_the_untouched_film's_nearest_atom_Å": 3.01, "film's_largest_move_Å": "O 0.07", "film's_strain_energy_eV": 0.01, "film's_bonds_changed": "none", "gas's_atoms_from_its_centre_Å": "N 0.18 -0.06 0.52; N -0.18 0.06 -0.52", "film's_atoms_within_4_Å_of_that_centre": "O 1.44 2.43 -1.20; O -1.56 -2.57 -0.67; O -2.64 1.92 0.60; O -1.36 -2.53 1.98; O 2.65 -2.10 0.92; O 2.22 0.38 -2.73; O 0.12 2.00 2.98; O -1.02 3.34 -0.89; O -1.64 0.04 3.23; Si -1.10 -3.40 0.64; Si 0.54 3.61 -0.56; O -3.46 -0.56 1.23; O 0.49 -3.77 0.56; O 2.58 2.04 2.00; O 0.75 3.65 1.04; Si 2.57 1.88 -2.21; Ti -2.55 -1.33 2.61; O -2.78 -1.02 -2.53; O 0.67 -1.58 -3.53"}}, "cell 2": {"energy_above_the_free_gas_eV": {"r²SCAN+rVV10": -0.31, "rev-vdW-DF2": -0.25, "PBE0-D3(BJ)": -0.3, "r²SCAN": -0.08}, "r²SCAN+rVV10": {"zero-point_energy_above_the_free_gas's_eV": 0.03, "gas's_wavenumbers_per_cm": [40, 70, 110, 120, 150, 2490], "gas's_bonds_Å": [1.112], "nearest_contacts_Å": "N···O 2.94, N···O 3.12, N···Ti 3.13, N···O 3.16, N···O 3.16, N···O 3.26", "gas's_Bader_charge": -0.01, "from_its_centre_to_the_untouched_film's_nearest_atom_Å": 3.07, "film's_largest_move_Å": "O 0.10", "film's_strain_energy_eV": 0.01, "film's_bonds_changed": "none", "gas's_atoms_from_its_centre_Å": "N -0.18 -0.52 -0.05; N 0.18 0.52 0.05", "film's_atoms_within_4_Å_of_that_centre": "O 1.06 0.05 -2.91; O 0.42 0.00 3.16; O 1.05 -2.52 1.72; O -2.85 -0.91 1.59; O -2.55 2.15 0.90; O -0.46 2.32 -2.59; Ti -3.47 0.59 0.81; Ti -0.02 -3.56 0.68; O -3.52 0.10 -0.91; Si 0.08 1.13 -3.59; O 0.25 -3.61 -1.13; Ti 0.73 -1.81 3.34; O -1.74 -3.30 1.17; O 3.01 -1.53 -2.02"}}, "cell 3": {"energy_above_the_free_gas_eV": {"r²SCAN+rVV10": -0.22, "rev-vdW-DF2": -0.09, "PBE0-D3(BJ)": -0.11, "r²SCAN": 0.07}, "r²SCAN+rVV10": {"zero-point_energy_above_the_free_gas's_eV": 0.06, "gas's_wavenumbers_per_cm": [90, 160, 190, 220, 270, 2500], "gas's_bonds_Å": [1.111], "nearest_contacts_Å": "N···Ti 2.40, N···O 2.71, N···O 2.76, N···O 2.79, N···O 2.86, N···O 2.90", "gas's_Bader_charge": -0.01, "from_its_centre_to_the_untouched_film's_nearest_atom_Å": 2.55, "film's_largest_move_Å": "O 0.21", "film's_strain_energy_eV": 0.14, "film's_bonds_changed": "none", "gas's_atoms_from_its_centre_Å": "N 0.47 -0.18 0.24; N -0.47 0.18 -0.24", "film's_atoms_within_4_Å_of_that_centre": "O 0.82 -0.83 -2.47; O -1.29 0.52 2.52; Ti -2.72 0.34 -1.06; O 0.97 1.78 2.16; O -2.99 -0.23 0.65; O 0.63 3.18 0.00; O -2.18 -0.87 -2.28; O 1.70 -2.71 -0.81; O -0.26 1.50 -2.94; Si -2.48 -0.52 2.15; Si 2.11 -1.70 -2.03; Si 1.74 2.72 1.09; O -0.97 -3.28 0.31; O 2.89 1.82 0.41; Si -0.37 1.76 3.05; Si 0.90 0.49 -3.43; O -2.58 2.07 -1.45; O 3.29 -0.74 -1.49; O -2.15 -2.14 2.32; Ti 0.26 -3.88 -0.86"}}, "cell 4": {"energy_above_the_free_gas_eV": {"r²SCAN+rVV10": -0.3, "rev-vdW-DF2": -0.28, "PBE0-D3(BJ)": -0.31, "r²SCAN": -0.07}, "r²SCAN+rVV10": {"zero-point_energy_above_the_free_gas's_eV": 0.02, "gas's_wavenumbers_per_cm": [50, 60, 80, 80, 110, 2500], "gas's_bonds_Å": [1.112], "nearest_contacts_Å": "N···O 3.10, N···O 3.14, N···O 3.15, N···O 3.20, N···O 3.29, N···O 3.45", "gas's_Bader_charge": -0.01, "from_its_centre_to_the_untouched_film's_nearest_atom_Å": 3.13, "film's_largest_move_Å": "O 0.03", "film's_strain_energy_eV": 0.0, "film's_bonds_changed": "none", "gas's_atoms_from_its_centre_Å": "N 0.45 -0.04 0.33; N -0.45 0.04 -0.33", "film's_atoms_within_4_Å_of_that_centre": "O 1.10 -2.68 -1.24; O -2.28 -1.96 1.17; O -0.06 3.21 -0.52; O 0.85 0.79 -3.10; O -1.31 2.57 1.95; O 2.91 -0.56 -2.04; O -0.11 -2.80 2.37; O 2.52 0.02 2.88; Si -1.61 -2.29 2.62; Si -0.97 3.63 0.77; O 2.70 2.32 1.57; O 2.44 -2.46 1.89; O 3.84 -0.63 0.69"}}, "cell 5": {"energy_above_the_free_gas_eV": {"r²SCAN+rVV10": -0.38, "rev-vdW-DF2": -0.35, "PBE0-D3(BJ)": -0.22, "r²SCAN": -0.13}, "r²SCAN+rVV10": {"zero-point_energy_above_the_free_gas's_eV": 0.04, "gas's_wavenumbers_per_cm": [50, 90, 120, 180, 210, 2500], "gas's_bonds_Å": [1.111], "nearest_contacts_Å": "N···Ti 2.60, N···O 2.87, N···O 2.91, N···O 2.97, N···O 3.11, N···O 3.17", "gas's_Bader_charge": -0.01, "from_its_centre_to_the_untouched_film's_nearest_atom_Å": 3.12, "film's_largest_move_Å": "O 0.70", "film's_strain_energy_eV": 0.04, "film's_bonds_changed": {"made": {"Ti–O": 1}}, "gas's_atoms_from_its_centre_Å": "N 0.08 -0.36 -0.42; N -0.08 0.36 0.42", "film's_atoms_within_4_Å_of_that_centre": "Ti 0.42 -2.57 -1.74; O -0.21 -3.17 0.05; O 2.34 2.31 -0.20; O 2.09 -2.41 -0.89; O 3.16 -0.04 -1.12; O -1.41 -2.23 -2.17; O -2.28 2.51 0.85; O -3.03 -1.79 -0.17; O 0.00 3.59 -0.10; O 0.97 -1.50 -3.27; Si 3.57 1.26 -0.27; O -0.08 -2.67 2.80; Si -0.62 -3.57 1.54; O -3.00 -1.14 2.37"}}}, "run_times": ["r²SCAN+rVV10 relaxation and vibrations of the free gas, in VASP (2 atoms): 443 s on 16 vCPUs (Intel Xeon).", "single points in r²SCAN+rVV10, then rev-vdW-DF2, then r²SCAN, then PBE0-D3(BJ), in VASP, 16 runs (2 to 110 atoms): 156 to 4,893 s each on 16 vCPUs (AMD EPYC, Intel Xeon).", "r²SCAN+rVV10 relaxation of the film alone, in VASP, 11 runs (108 atoms): 319 to 1,005 s each on 16 vCPUs (AMD EPYC, Intel Xeon).", "the search for sites and paths with the learned potential PET-MAD-S 1.6, 5 runs (110 atoms): 2,445 to 5,835 s each on 16 vCPUs (AMD EPYC).", "r²SCAN+rVV10 relaxation of the gas at a site, in VASP, 15 runs (110 atoms): 306 to 1,327 s each on 16 vCPUs (AMD EPYC, Intel Xeon).", "r²SCAN+rVV10 search for the saddle at a top, in VASP, 15 runs (110 atoms): 697 to 1,939 s each on 16 vCPUs (AMD EPYC, Intel Xeon).", "r²SCAN+rVV10 relaxations from both sides of the highest top, in VASP, 5 runs (110 atoms): 3,234 to 4,698 s each on 16 vCPUs (AMD EPYC, Intel Xeon).", "single points in r²SCAN+rVV10, in VASP, 10 runs (108 atoms): 367 to 685 s each on 16 vCPUs (AMD EPYC, Intel Xeon).", "r²SCAN+rVV10 vibrations of the gas in the held film, in VASP, 10 runs (110 atoms): 935 to 2,082 s each on 16 vCPUs (AMD EPYC, Intel Xeon)."]}